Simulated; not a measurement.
{"formula": "La2MgPd3Sn4", "space_group": "P-4m2", "property": "plasma frequency and Fermi velocity", "method": {"name": "r²SCAN", "program": "The DFT code and BoltzTraP2 26.3.1", "known_error": "In our tests on 28 metals, its plasma frequencies missed the measured ones by 13% in the median and were mostly too high, most of all in the magnets Fe and FeSn, at 1.7 and 2.6 times the measured."}, "notes": ["BoltzTraP2 interpolated the bands from 234 irreducible k-points. The sums over the Fermi surface are at 300 K, without spin–orbit coupling. The plasma frequency is Drude's, unscreened. All electrons are taken to have one mean free path λ, which isn't calculated. Correlations that make electrons heavier are left out."], "structure": {"cell": {"a": 4.513, "c": 11.479}, "sites": [["La", "2g", 0, 0.5, 0.254], ["Mg", "1a", 0, 0, 0], ["Pd", "1b", 0.5, 0.5, 0], ["Pd", "2g", 0, 0.5, 0.6281], ["Sn", "1c", 0.5, 0.5, 0.5], ["Sn", "1d", 0, 0, 0.5], ["Sn", "2g", 0, 0.5, 0.8573]], "relaxed_in": "r²SCAN", "starting_structure": "a calculated one from the Alexandria database"}, "values": {"plasma_frequency_eV": 4.29, "rms_fermi_velocity_1e5_m_per_s": 6.39, "resistivity_times_mean_free_path_1e-16_ohm_m2": 17.8, "lowest_plasma_frequency_eV": 3.18, "highest_plasma_frequency_eV": 4.75, "resistivity_times_mean_free_path_along_best_axis_1e-16_ohm_m2": 14.6, "resistivity_times_mean_free_path_along_worst_axis_1e-16_ohm_m2": 31.5}, "ground_state": {"method": "r²SCAN", "program": "dft", "energy_above_hull_meV_per_atom": 17, "magnetic_order": "none"}, "notes_on_the_results": {"notes": ["The plasma frequency is 4.75 eV in the ab plane and 3.18 along c, with a root mean square of 4.29. On their own k-mesh, these sums have 0.40 states per eV and atom at the Fermi level.", "The resistivity times λ is 14.6 × 10⁻¹⁶ Ω m² in the ab plane and 31.5 along c, with a harmonic mean of 17.8."]}, "run_times": {"this_property": ["r²SCAN single point with band energies (10 atoms, 196 k-points, bands at 42 k-points): 33 s on 4 vCPUs (AMD EPYC).", "r²SCAN single point with band energies, 4 runs (10 atoms, 196 k-points): from 18 s (bands at 98 k-points) to 34 s (bands at 320 k-points) on 16 vCPUs (AMD EPYC), summing to 98 s.", "BoltzTraP2, band interpolation and Boltzmann transport, 3 runs (10 atoms, 5 bands): from 4 s (234 irreducible k-points) to 7 s (98 irreducible k-points) on 4 vCPUs (Intel Xeon), summing to 16 s.", "Together these used 29 vCPU-minutes."]}}